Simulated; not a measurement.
{"formula": "Sr2CrSbO6", "space_group": "I4/m", "property": "band gap and magnetic moments under pressure", "method": {"name": "r²SCAN+U (U = 1 eV on Cr), from cells of slightly less and more volume with the shape and atoms relaxed, at 0 K", "program": "dft", "known_error": "In our tests of r²SCAN on nine mostly stiff crystals without moments, the gap's dE/d ln V was on average 1.0 eV from the measured one and its dE/dP 7 meV per GPa, though a soft crystal's error per GPa can be many times that, and those tests say nothing of a magnet's slopes."}, "notes": ["The slopes leave out spin–orbit coupling, which can change them.", "The remaining notes are on the crystal's structure and ground state.", "In our tests on oxides, the gap in r²SCAN with a U missed measured ones by 0.5 eV on average, and was about as often too wide as too narrow.", "r²SCAN+U can choose the wrong magnetic order, or give one to a crystal that really has none."], "caution": "Some of these results are doubtful; see the notes after them.", "values": {"gap_slope_with_pressure_meV_per_GPa": 20.7, "gap_slope_with_log_volume_eV": -3.54, "least_direct_gap_slope_with_log_volume_eV": -3.56, "log_moment_slope_with_log_volume": 0.14, "hydrostatic_bulk_modulus_GPa": 171}, "structure": {"cell": {"a": 5.545, "c": 7.963}, "sites": [["Sr", "4d", 0, 0.5, 0.25], ["Cr", "2a", 0, 0, 0], ["Sb", "2b", 0, 0, 0.5], ["O", "4e", 0, 0, 0.2514], ["O", "8h", 0.2138, 0.289, 0]], "relaxed_in": "r²SCAN+U (U = 1 eV on Cr)", "starting_structure": "a calculated one from the Materials Project"}, "ground_state": {"method": "r²SCAN+U", "program": "dft", "energy_above_hull_meV_per_atom": 0, "band_gap_eV": 2.18, "band_gap_with_spin_orbit_eV": 2.19, "magnetic_order": "antiferromagnetic"}, "notes_on_the_results": {"notes": ["With 2% less and more volume (steps of 0.02 in ln V), and the shape and atoms relaxed, in the same magnetic order, the pressure changes by +3.57 and −3.25 GPa, which is a bulk modulus of 171 GPa. Each 1% of volume changes a by 0.35% and c by 0.30%.", "The r²SCAN+U gap changes by +69 meV when squeezed and by −73 meV when stretched, so dE/d ln V is −3.54 eV and dE/dP is 20.7 meV per GPa.", "The least direct gap changes by +69 meV when squeezed and by −74 meV when stretched, so its dE/d ln V is −3.56 eV and its dE/dP is 20.9 meV per GPa.", "The integral of the spin density's size, which is 0.31 μB per atom, changes by −0.27% when squeezed and by +0.29% when stretched, so d ln m/d ln V is 0.14.", "Its elastic constants didn't settle whether the structure is mechanically stable, and these results are for it with its symmetry kept."]}, "run_times": {"this_property": ["r²SCAN+U relaxation in a fixed cell, 5 runs (20 atoms, 150 k-points, spin-polarised): from 12 s (1 step) to 20 s (4 steps) on 16 vCPUs, summing to 82 s.", "r²SCAN+U single point with band energies, 3 runs (20 atoms, 150 k-points, bands at 30 k-points, spin-polarised): 12 to 14 s each on 16 vCPUs (AMD EPYC), summing to 38 s.", "Together these used 32 vCPU-minutes."]}}